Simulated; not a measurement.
{"formula": "Na2Fe3Cl8", "space_group": "R-3", "property": "refractive index and optical absorption", "method": {"name": "r²SCAN+U by independent particles, moved to HSE06's gap, without excitons, local fields, phonons or spin–orbit coupling", "program": "dft", "known_error": "We have no test on magnets, and in our tests on 54 other crystals with direct gaps over 1.2 eV, it missed the refractive index measured below the gap by 3% on average."}, "notes": ["In a magnet one shift for all transitions is crude, and those within an ion's own shell, which colour many such crystals, are missing.", "The onsets share the error of HSE06's gap. In our tests on 44 magnetic insulators of 3d metals, HSE06 missed the measured gap, mostly an edge of absorption, by 0.7 eV on average, and was usually too wide.", "The remaining notes are on the crystal's structure and ground state.", "In our tests on five chlorides and bromides, the gap in r²SCAN with a U was up to 1.5 eV too narrow.", "r²SCAN+U can choose the wrong magnetic order, or give one to a crystal that really has none.", "With a U, an order of the d orbitals can distort a crystal far more than it really does."], "caution": "The crystal's structure or ground state is in some doubt; see the notes after the results.", "structure": {"cell": {"a": 7.317, "c": 19.52}, "sites": [["Na", "6c", 0, 0, 0.3411], ["Fe", "9d", 0.5, 0, 0.5], ["Cl", "6c", 0, 0, 0.096], ["Cl", "18f", 0.0158, 0.5004, 0.905]], "relaxed_in": "r²SCAN+U (U = 2.5 eV on Fe)", "starting_structure": "a calculated one, made by putting other elements into a structure from the Materials Project or the Crystallography Open Database and relaxing it with the learned potential PET-OMat"}, "values": {"refractive_index_at_long_wavelengths": 1.75, "electronic_permittivity": 3.05, "refractive_index_at_589_nm": 1.78, "refractive_index_at_589_nm_by_polarisation": {"across c": 1.79, "along c": 1.76}, "birefringence_at_long_wavelengths": 0.023, "birefringence_at_589_nm": 0.026, "abbe_number": 35, "onset_of_direct_absorption_at_1_per_μm_eV": 3.96, "onset_above_band_gap_eV": 0.09, "onset_of_direct_absorption_at_10_per_μm_eV": 5.39, "direct_absorption_at_589_nm_per_μm": 0, "efficiency_of_an_ideal_solar_cell_0.5_μm_thick_by_direct_absorption_percent": 0.0}, "ground_state": {"method": "r²SCAN+U", "program": "dft", "energy_above_hull_meV_per_atom": 0, "magnetic_order": "antiferromagnetic", "kind_of_order_is_decided_in_this_method": false}, "notes_on_the_results": {"notes": ["Every transition is moved up by 0.64 eV, which makes the least direct gap 3.94 eV, as in HSE06. The band gap in HSE06 is 3.87 eV, and without phonons nothing is absorbed between the two.", "The transition across r²SCAN+U's least direct gap is weak: its Kane energy 2|p|²/m is 0.03 eV, as a mean over polarisations (0.04 across c and 0.01 along c). That is summed over the 2 transitions within about 0.03 eV of the lowest. No transition at that point up to 3.0 eV higher has a mean Kane energy of 1 eV.", "Some polarisation reaches 1 per μm at 3.95 eV, and at 4.28 eV all of them do, a spread of 0.32 eV. By axis, it is first reached at 3.95 eV across c and 4.28 eV along c. In between, the strongest absorption falls back to 1.3 per μm, at 4.02 eV.", "Up to 11 eV, the mean ε₂, smoothed by 0.1 eV, has peaks of 0.26 at 4.1 eV and 4.1 at 10.2 eV.", "The remaining notes are on the crystal's structure and ground state.", "The crystal's relaxation began in space group R-3m with 13 atoms in the primitive cell, and didn't keep that symmetry.", "The magnetic order is undecided, since the lowest states are too close to rank with confidence."]}, "run_times": {"this_property": ["HSE06 single point with band energies (26 atoms, 16 k-points, bands at 3 k-points, spin-polarised): 80 s on 16 vCPUs (AMD EPYC).", "r²SCAN+U single point with independent-particle optics (26 atoms, 64 k-points, 264 bands, k·p interpolation between the k-points, spin-polarised): 50 s on 16 vCPUs (AMD EPYC).", "r²SCAN+U single point with independent-particle optics (26 atoms, 64 k-points, 1 k-point for the optics, 80 empty bands, spin-polarised): 84 s on 16 vCPUs (Intel Xeon).", "Together these used 57 vCPU-minutes."]}}